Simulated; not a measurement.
{"formula": "Ti4Ru3Cu", "space_group": "Pmmm", "property": "electric field gradients and quadrupole couplings", "method": {"name": "r²SCAN", "program": "dft", "known_error": "In our tests on 74 crystals, 83 quadrupole couplings of various elements lay typically 10% from the measured ones, and within 25% four times in five, though small ones can be far off."}, "notes": ["The gradients are for atoms at rest. Vzz is the tensor's principal value of largest size. A coupling is the size of eQVzz/h, for the isotope's tabulated quadrupole moment Q (Stone, IAEA, INDC(NDS)-0833, 2021). A site's number counts its element's sites in the structure's order."], "caution": "Some of these results are doubtful; see the notes after them.", "values": {"sites": {"Ti1": {"Vzz_1e21_V_per_m2": 0.11, "asymmetry": 0.07, "isotope": "49Ti", "quadrupole_coupling_size_MHz": 0.651, "highest_NQR_line_MHz": 0.139}, "Ti2": {"Vzz_1e21_V_per_m2": 2.54, "asymmetry": 0.58, "isotope": "49Ti", "quadrupole_coupling_size_MHz": 15.2, "highest_NQR_line_MHz": 3.14}, "Ti3": {"Vzz_1e21_V_per_m2": 1.15, "asymmetry": 0.73, "isotope": "49Ti", "quadrupole_coupling_size_MHz": 6.87, "highest_NQR_line_MHz": 1.39}, "Ru1": {"Vzz_1e21_V_per_m2": 0.84, "asymmetry": 0.62, "isotope": "101Ru", "quadrupole_coupling_size_MHz": 9.32, "highest_NQR_line_MHz": 2.62}, "Ru2": {"Vzz_1e21_V_per_m2": -1.14, "asymmetry": 0.87, "isotope": "101Ru", "quadrupole_coupling_size_MHz": 12.6, "highest_NQR_line_MHz": 3.41}, "Cu": {"Vzz_1e21_V_per_m2": -0.27, "asymmetry": 0.03, "Vzz_axis": "along a", "isotope": "63Cu", "quadrupole_coupling_size_MHz": 1.42, "highest_NQR_line_MHz": 0.711}}}, "structure": {"cell": {"a": 3.07, "b": 4.323, "c": 8.663}, "sites": [["Ti", "1a", 0, 0, 0], ["Ti", "1c", 0, 0, 0.5], ["Ti", "2r", 0, 0.5, 0.2495], ["Ru", "1f", 0.5, 0.5, 0], ["Ru", "2s", 0.5, 0, 0.2515], ["Cu", "1h", 0.5, 0.5, 0.5]], "relaxed_in": "r²SCAN", "starting_structure": "a calculated one from the Alexandria database"}, "ground_state": {"method": "r²SCAN", "program": "dft", "energy_above_hull_meV_per_atom": 43, "magnetic_order": "none"}, "notes_on_the_results": {"notes": ["At Cu, a coarser mesh of k-points changes the gradient by 6%.", "By Löwdin's projections, Cu's d orbitals hold 9.65 electrons, and dxy + dx²−y² − (dxz + dyz)/2 − dz² is 0.00, with z along the axis of Vzz. These counts move charge from anions to cations, so they compare only between sites with like neighbours, and to about 0.03 electron. A positive imbalance makes Vzz more positive, but uneven p orbitals, which aren't counted, often outweigh it.", "At Ti1, Ti2, Ti3, Ru1 and Ru2, a coarser mesh of k-points may change the gradient by up to a quarter, or by 0.04 × 10²¹ V/m² where it is small.", "Where the asymmetry is near 1, Vzz's sign and axis say little."]}, "run_times": {"this_property": ["r²SCAN single point with electric field gradients, 2 runs (8 atoms): 13 s (1,632 k-points) and 36 s (3,458 k-points) on 16 vCPUs (AMD EPYC).", "r²SCAN single point (8 atoms, 704 k-points): 51 s on 4 vCPUs (Intel Xeon).", "Together these used 16 vCPU-minutes."]}}